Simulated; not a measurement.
{"formula": "Ag2CO3", "space_group": "P2_1/m", "property": "point defect", "of": {"defect": "F on O's site", "site": ["O", "4f", 0.2915, 0.6348, 0.4066]}, "method": {"name": "DD-RSH-CAM supercell at one k-point, with the atoms held where r²SCAN left them after a search in PBEsol, and corrected for its size", "program": "VASP 6.6.1, with our DFT code for the band gap and the permittivities, and pydefect 0.10.1 for the correction", "known_error": "Seventeen donors' levels were 0.19 eV from measured ones on average, but the six deeper than 0.1 eV were 0.4 off and the worst 1.7."}, "notes": ["Only the nearest neighbours are listed, so longer bonds may be left out.", "In our tests on nine oxides of Zn, Cd or main-group metals, DD-RSH-CAM's gap was always wider than the measured one, by 0.7 eV on average. So this gap may be too wide, and levels may lie nearer one edge or both than is given.", "The remaining notes are on the crystal's structure and ground state.", "r²SCAN puts Cu's and Ag's filled d levels too high, so such a compound's gap is typically 0.8 to 1.5 eV too narrow, and can close."], "caution": "Some of these results are doubtful; see the notes after them.", "values": {"host_band_gap_eV": 3.06, "stable_charges": null, "transition_levels": [{"charges": "+1/-1", "above_valence_band_eV": null, "below_conduction_band_eV": null}]}, "structure": {"cell": {"a": 3.182, "b": 9.643, "c": 4.901, "beta": 93.57}, "sites": [["Ag", "4f", 0.2359, 0.0716, 0.2007], ["C", "2e", 0.7958, 0.25, 0.715], ["O", "2e", 0.9721, 0.25, 0.9607], ["O", "4f", 0.2915, 0.6348, 0.4066]], "relaxed_in": "r²SCAN", "starting_structure": "a measured one from the Crystallography Open Database"}, "ground_state": {"method": "r²SCAN", "program": "our DFT code", "energy_above_hull_meV_per_atom": 0, "magnetic_order": "none"}, "notes_on_the_results": {"notes": ["Charges from +1 to −1 were calculated, in a supercell of 72 atoms whose images lie 9.8 Å apart. There, at one mean-value k-point, away from Γ, VASP relaxed eleven defect structures with PBEsol, and then, with r²SCAN, the best at each charge that the defect held. A relaxation stops, often at its first step in the second functional, once it is predicted to gain under 4 meV more in the first or 8 meV in the second, and that gain is counted. One that runs out of steps may have up to 50 meV left. The size correction (after Kumagai and Oba) uses a static permittivity taken as 8.9 to 16.7 by axis. In our DFT code's perturbation theory with r²SCAN a polar vibration is too near zero in frequency to fix the permittivity, and that vibration is taken as real and very soft. Of two sites it is on the one that is lowest at a charge of +1, by 0.26 eV in PBEsol. Its other charges were started only there, and on another site its levels may differ.", "VASP then ran DD-RSH-CAM on two of the defect's structures and on the perfect cell, with the atoms held. Those are the states that were stable in r²SCAN or might become so, and the hybrid hasn't tested any other charge. The valence-band top is the perfect cell's highest level, moved by r²SCAN's step from its k-point to the true top, and the gap of 3.1 eV is DD-RSH-CAM's by our DFT code. DD-RSH-CAM's share of exact exchange falls from 100% at short range to 24% at long range, which is the inverse of the crystal's electronic permittivity, and is half way between at 0.3 Å.", "As the Fermi level rises through the gap, the defect's charge seems to go from +1 to −1. (+1/−1) isn't settled: at a charge of 0, the search for a trapped electron found only one that has at most a quarter of its orbital on any one atom, and whose depth this method can't give. Such a carrier can still be a small polaron that one atom shares with its neighbours. By r²SCAN or r²SCAN+rVV10, with the self-interaction taken out, most that we examined had over two thirds of their orbital on seven atoms. Whatever that state's energy, the charges +1 and −1 cross 2.69 eV above the valence-band top and 0.37 eV below the conduction-band bottom, so the donor level is at least that deep. The charge of −1 may not be stable at all, since the state at a charge of 0 may lie lower.", "Counting from the valence-band top, the study from r²SCAN's energies, in HSE06's gap of 1.9 eV, has (+1/−1) unsettled at 1.67 eV.", "At a charge of +1, it has 1 C at 1.39 Å, where O had 1 C at 1.28 Å. At a charge of −1, it has 1 C at 1.40 Å, where O had 1 C at 1.28 Å, and lies 0.4 Å off the site, and one O atom has moved 0.7 Å off its site.", "At a charge of −1, DD-RSH-CAM leaves a force of 1.6 eV/Å, net of any in the perfect cell, on an atom, so that state might gain up to some tenths of an eV by relaxing."]}, "run_times": {"this_property": ["Our DFT code, r²SCAN DFPT permittivity and Born charges with their ground state (12 atoms, 96 k-points, further k-points of its own for the field's response): 2.6 min on 4 vCPUs (Intel Xeon Platinum 8259CL).", "Our DFT code, RPA@r²SCAN dielectric matrix at one q-point with its ground state (12 atoms, 4 k-points, 626 empty bands, 150 eV screening cutoff): 17 s on 16 vCPUs (AMD EPYC).", "Our DFT code, DD-RSH-CAM single point (12 atoms, 108 k-points): 67 s on 16 vCPUs (Intel Xeon).", "Our DFT code, DD-RSH-CAM's screened stand-in single point with band energies (12 atoms, 108 k-points, bands at 5 k-points): 75 s on 16 vCPUs (AMD EPYC).", "Our DFT code, r²SCAN single point (12 atoms, 56 k-points): 8 s on 4 vCPUs (Intel Xeon 6975P-C).", "Our DFT code, HSE06 single point with band energies (12 atoms, 108 k-points, bands at 5 k-points): 65 s on 16 vCPUs (AMD EPYC).", "Our DFT code, r²SCAN single point with band energies (12 atoms, 135 k-points, bands at 4 k-points): 7 s on 4 vCPUs (Intel Xeon).", "Our DFT code, r²SCAN DFPT Γ-point phonons, permittivity and Born charges with their ground state (12 atoms, 96 k-points, further k-points of its own for the field's response): 5.8 min on 4 vCPUs (Intel Xeon Platinum 8375C).", "Our DFT code, r²SCAN DFPT Γ-point phonons with their ground state (12 atoms, 432 k-points): 5 s on one H100 GPU.", "pydefect, finite-size charge corrections, 17 runs: 2 to 3 s each on 4 vCPUs (AMD EPYC), summing to 40 s.", "Its runs, timed or not, include those on the perfect crystal, and the semilocal search for the defect's structures."]}}